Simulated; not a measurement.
{"formula": "Sr2LaPd9", "space_group": "P6_3/mmc", "property": "relaxed structure and formation energy", "method": {"name": "r²SCAN", "program": "dft", "known_error": "On alloys and other crystals with few anions or none in our tests, it missed measured formation enthalpies by 0.05 eV per atom and volumes by 1.5% on average. Its competing phases and elements may have used any of our builds. Put on one zero, their energies agreed within 0.13 meV per atom in nine of ten, but about one magnetic run in fifty ended in another state."}, "notes": ["A learned potential took the relaxation's first steps, and DFT finished it. No distortion of lower symmetry was looked for, except any that an order of spins or orbitals brings, so the crystal may be unstable against one.", "The hull is built from a list of measured and predicted phases of these elements, in the same method. Most of those were relaxed by a learned potential and then loosely by DFT, which in a few left the potential's cell as it was.", "In our tests the cohesive energies of 22 transition metals missed by 0.4 eV per atom on average, and a compound carries its elements' errors in proportion.", "The states at the Fermi level are averaged over about 0.1 eV.", "A label such as Pd1 counts that element's sites, in the structure's order.", "Our list of phases has no other structure of this formula, so none was compared."], "structure": {"cell": {"a": 5.424, "c": 18.131}, "sites": [["Sr", "4f", "1/3", "2/3", 0.0393], ["La", "2c", "1/3", "2/3", 0.25], ["Pd", "2a", 0, 0, 0], ["Pd", "2b", 0, 0, 0.25], ["Pd", "2d", "1/3", "2/3", 0.75], ["Pd", "12k", 0.1673, 0.3346, 0.6258]], "relaxed_in": "r²SCAN", "before_relaxation": {"source": "a calculated one from the Alexandria database", "space_group": "P6_3/mmc", "cell": {"a": 5.478, "c": 18.259}, "sites": [["Sr", "4f", "1/3", "2/3", 0.0395], ["La", "2c", "1/3", "2/3", 0.25], ["Pd", "2a", 0, 0, 0], ["Pd", "2b", 0, 0, 0.25], ["Pd", "2d", "1/3", "2/3", 0.75], ["Pd", "12k", 0.1674, 0.3348, 0.6255]]}}, "values": {"formation_energy_eV_per_atom": -0.629, "energy_above_hull_meV_per_atom": 4, "cohesive_energy_eV_per_atom": 4.33, "band_gap_eV": 0.0, "states_at_fermi_level_per_eV_per_atom": 0.53, "unenhanced_sommerfeld_coefficient_mJ_per_K2_per_mol_of_atoms": 1.24, "density_g_per_cm3": 9.14, "volume_Å3_per_atom": 19.25, "magnetic_order": "none", "dimensions_of_bonding": 3, "is_polar": false, "nearest_neighbours_Å": {"Pd–Pd": 2.7, "La–Pd": 3.13, "Sr–Pd": 3.13}, "neighbours": {"Sr": "12 Pd (6 at 3.13, 3 at 3.21 and 3 at 3.38 Å), 3 Sr at 3.44 Å and 1 La at 3.82 Å", "La": "18 Pd (6 at 3.13 and 12 at 3.53 Å) and 2 Sr at 3.82 Å", "Pd1": "6 Pd at 2.77 Å and 6 Sr at 3.21 Å [icosahedron]", "Pd2": "9 Pd (6 at 2.75 and 3 at 3.13 Å) and 3 La at 3.13 Å", "Pd3": "9 Pd (6 at 2.74 and 3 at 3.13 Å) and 3 La at 3.13 Å", "Pd4": "7 Pd at 2.70 to 2.77 Å, 3 Sr (2 at 3.13 and 1 at 3.38 Å) and 2 La at 3.53 Å [icosahedron]"}, "lowest_mixture_of_other_formulas": [{"formula": "SrPd3", "space_group": "R-3m", "share_of_atoms": 0.667, "formation_energy_eV_per_atom": -0.54, "structure_is_from": "Alexandria"}, {"formula": "LaPd3", "space_group": "Pm-3m", "share_of_atoms": 0.333, "formation_energy_eV_per_atom": -0.82, "structure_is_from": "the Materials Project"}], "energy_above_that_mixture_meV_per_atom": 4}, "notes_on_the_results": {"notes": ["The formation energy is relative to fcc Sr (ferromagnetic in r²SCAN, unlike the real metal; the moments lower that metal by about 8 meV per Sr atom), double hcp La and fcc Pd (ferromagnetic in r²SCAN, unlike the real metal; the moments lower that metal by about 10 meV per Pd atom).", "The relaxed crystal is itself among the listed phases, one from Alexandria.", "No lower state came from starting with parallel spins."]}, "run_times": {"relaxation_and_ground_state": ["The learned potential PET-MAD, first guess at the structure, which DFT may not use (24 atoms): 16 s on 4 vCPUs (AMD EPYC).", "r²SCAN single point, 2 runs (24 atoms): 29 s (98 k-points, light settings) and 49 s (50 k-points, spin-polarised) on 4 vCPUs (Intel Xeon).", "r²SCAN single point, 3 runs (24 atoms): from 15 s (243 k-points) to 24 s (98 k-points, spin-polarised, light settings) on 16 vCPUs (Intel Xeon), summing to 62 s.", "r²SCAN relaxation (24 atoms, 98 k-points, 4 steps): 18 s on 16 vCPUs (Intel Xeon).", "r²SCAN single point with band energies (24 atoms, 192 k-points, bands at 57 k-points): 43 s on 16 vCPUs (Intel Xeon).", "Together these used 39 vCPU-minutes."]}}